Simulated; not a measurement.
{"reaction": "Si3H8 → SiH(SiH3) + SiH4", "what": "Reductive elimination of H–SiH3 from trisilane, in the gas", "ligands": {"SiH3": "silyl"}, "about": "Each species is calculated as one uncharged molecule in vacuum, in its lowest form found, whatever its form in a real solid, liquid or vapour. Molecules are chosen to fill series, and some have never been made.", "series": ["Reductive elimination of H–X from SiH2X2, in the gas"], "method": {"program": "The DFT code, in Gaussian basis sets, with all electrons and scalar relativity (X2C).", "structures": "Shapes, conformers and spins were searched with the learned potential OrbMol-v2. The lowest few of each spin were then relaxed in PBE0-D3(BJ), which also gave the harmonic vibrations. That used x2c-TZVPPall on C and H, and the energies' basis on other atoms.", "energies": "Single points on those structures, each with a search for lower electronic states, in x2c-TZVPPall (quadruple zeta from K on) with added diffuse functions, and with no counterpoise correction. Open shells are unrestricted, and so is a singlet where that lowers it. Each species has the spin that is lowest in ωB97M-V, which is the main method. ωB97M(2) is a double hybrid.", "CCSD(T)": "On restricted Hartree–Fock orbitals, in x2c-TZVPPall, plus MP2's change on going to x2c-QZVPPall with added diffuse functions. Hf to Hg instead have cc-pwCVTZ-PP and cc-pwCVQZ-PP, with core potentials. The valence is correlated, with any shells just under it, and the rest is frozen. It isn't extrapolated to a complete basis.", "thermal_terms": "An ideal gas at 1 bar, of rigid rotors with PBE0-D3(BJ)'s unscaled harmonic vibrations. The entropy of modes under about 100 cm⁻¹ is damped by Grimme's formula. Only one conformer counts, so entropies and free energies of floppy molecules are rough. All the methods share these terms, and the spin–orbit shift.", "charges_and_bond_orders": "Intrinsic charges and spin populations come from the DFT code's own form of intrinsic atomic orbitals, and bond orders are Wiberg–Mayer indices in similar orbitals.", "spin_orbit_coupling": "Only degenerate radicals' first-order lowering is counted, from their PBE0 orbitals, or for a free atom from the DFT code's built-in PBE atom."}, "check_against_measurements": "On 16 measured enthalpies of reductive elimination (of H2, CH4, SiH4 or a halogen, mostly from groups 13 and 14), ωB97M-V is off by a mean of 11 kJ/mol (3.7%), and passes the marks that were set beforehand. Its changes between like molecules are 14% off, and 16 of the 16 clear ones have the right sign. The other methods' mean errors are PBE0-D3(BJ) 2.6% on 17, r²SCAN-D4 5.1% on 17, ωB97M(2) 2.3%, CCSD(T) 2.1% on 17. Cases that the two ωB97M functionals were probably fitted to don't count for those.", "check_of_the_search": "Of 139 random reactions that were searched again, with 2.5 times the effort and other random starts, 0 of 263 species and 2 of 32 saddles came out over 4 kJ/mol lower. The largest fall in a barrier was 41 kJ/mol (13%). The reaction enthalpies moved by a mean of 0.1 kJ/mol (0.04%). That leaves out 1 whose repeat hadn't ended.", "doubts": ["Some of these results are doubtful; see the notes after them."], "products_less_reactants": {"enthalpy_at_298_K_kJ_per_mol": {"ωB97M-V": 218.8, "PBE0-D3(BJ)": 247.0, "r²SCAN-D4": 246.2, "ωB97M(2)": 223.4, "CCSD(T)": 224.1}, "agreement": "The 5 values agree on its sign. They span 28 kJ/mol, or 13% of ωB97M-V's.", "its_parts_kJ_per_mol": {"ωB97M-V electronic energy": 228.3, "spin–orbit shift": 0.0, "PBE0-D3(BJ) zero-point energy": -12.9, "heating to 298 K": 3.5}, "PBE0-D3(BJ)_entropy_at_298_K_J_per_mol_K": 147, "ωB97M-V_Gibbs_energy_at_1_bar_kJ_per_mol": {"298 K": 175, "500 K": 145, "700 K": 115}, "D3(BJ)_dispersion's_part_of_PBE0's_value_kJ_per_mol": 8.2}, "barrier": {"path": "One step, in the reactant's spin, in which a hydrogen moves from the centre to the ligand, which leaves. No other mechanism was searched, and one may be faster.", "no_result": "In 48 tries the learned potential OrbMol-v2 found no saddle point that joins these reactants and products. That doesn't show that there is none."}, "species": [{"species": "Si3H8", "name": "trisilane", "formula": "H8Si3", "spin": "singlet", "starts_relaxed": {"by the learned potential": 16, "by DFT, until clearly higher": 1}, "in_PBE0-D3(BJ)": {"bonds_to_the_centre": [{"ligand": "H", "count": 2, "distances_Å": {"Si–H": 1.489}, "bond_order": 0.97, "relaxed_force_constant_N_per_m": 275, "ligand's_intrinsic_charge_e": -0.09}, {"ligand": "SiH3", "count": 2, "distances_Å": {"Si–Si": 2.338}, "bond_order": 1.0, "relaxed_force_constant_N_per_m": 167, "ligand's_intrinsic_charge_e": 0.01}], "angles_degrees": {"H–Si–H": [108], "H–Si–Si": [110], "Si–Si–Si": [110]}, "centre's_charge_e": {"intrinsic": 0.15}, "dipole_moment_D": 0.09, "highest_filled_level_eV": -8.02, "orbital_gap_eV": 7.62, "zero_point_energy_kJ_per_mol": 173.0, "entropy_at_298_K_J_per_mol_K": 343, "strongest_harmonic_infrared_bands_[cm⁻¹,km/mol]": [[705, 263], [865, 288], [878, 174], [941, 164], [2220, 412]], "atoms_Å": "Si 0.000 0.000 0.000; H -1.119 0.179 0.966; H 0.279 -1.458 -0.119; Si 1.903 1.103 0.793; H 1.623 2.557 0.923; H 2.318 0.576 2.120; H 3.026 0.922 -0.165; Si -0.622 0.854 -2.085; H -1.834 0.170 -2.609; H 0.488 0.667 -3.057; H -0.907 2.308 -1.968"}}, {"species": "SiH(SiH3)", "name": "hydrido(silyl)silicon", "formula": "H4Si2", "spin": "singlet", "spins_tried": ["singlet", "triplet"], "starts_relaxed": {"by the learned potential": 50, "by DFT, until clearly higher": 6}, "in_PBE0-D3(BJ)": {"bonds_to_the_centre": [{"ligand": "H", "count": 1, "distances_Å": {"Si–H": 1.527}, "bond_order": 0.97, "relaxed_force_constant_N_per_m": 233, "ligand's_intrinsic_charge_e": -0.1}, {"ligand": "SiH3", "count": 1, "distances_Å": {"Si–Si": 2.382}, "bond_order": 1.04, "relaxed_force_constant_N_per_m": 133, "ligand's_intrinsic_charge_e": -0.03}], "angles_degrees": {"H–Si–Si": [88]}, "centre's_charge_e": {"intrinsic": 0.14, "Bader": 0.8}, "dipole_moment_D": 0.22, "highest_filled_level_eV": -6.7, "orbital_gap_eV": 3.35, "zero_point_energy_kJ_per_mol": 78.8, "entropy_at_298_K_J_per_mol_K": 285, "strongest_harmonic_infrared_bands_[cm⁻¹,km/mol]": [[849, 186], [2028, 152], [2163, 60], [2188, 84], [2208, 112]], "atoms_Å": "Si 0.000 0.000 0.000; H 1.382 -0.412 -0.502; Si 0.457 -1.234 1.985; H 0.494 -2.667 1.561; H 1.783 -0.897 2.578; H -0.573 -1.107 3.051"}}, {"species": "SiH4", "name": "silane", "formula": "H4Si", "smiles": "[SiH4]", "spin": "singlet"}], "notes_on_the_results": {"doubts": ["The DFT code warned of SiH(SiH3) in r²SCAN-D4 (unstable start), so that method's value is less sure."]}, "run_times": ["search over shapes, conformers and spins, with the learned potential OrbMol-v2, 3 runs (5 to 11 atoms): 10 to 20 s each on 4 vCPUs (AMD EPYC).", "PBE0-D3(BJ) relaxations and vibrations, in the DFT code, 3 runs (5 to 11 atoms): 10 to 45 s each on 4 vCPUs (AMD EPYC).", "single points in four functionals, with PBE0's charges and bond orders, in the DFT code, 3 runs (5 to 11 atoms): 12 to 46 s each on 4 vCPUs (AMD EPYC).", "CCSD(T) in a triple-zeta basis, and MP2 in a quadruple-zeta one, in the DFT code (11 atoms): 22 s on 8 vCPUs (AMD EPYC).", "CCSD(T) in a triple-zeta basis, and MP2 in a quadruple-zeta one, in the DFT code, 2 runs (5 to 6 atoms): 5 to 9 s each on 4 vCPUs (AMD EPYC).", "search for the saddle point, with the learned potential OrbMol-v2 (11 atoms): 315 s on 4 vCPUs (AMD EPYC)."]}